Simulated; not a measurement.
{"formula": "Ta4GeC2N", "space_group": "P-6m2", "property": "plasma frequency and Fermi velocity", "method": {"name": "r²SCAN", "program": "The DFT code and BoltzTraP2 26.3.1", "known_error": "In our tests on 28 metals, its plasma frequencies missed the measured ones by 13% in the median and were mostly too high, most of all in the magnets Fe and FeSn, at 1.7 and 2.6 times the measured."}, "notes": ["BoltzTraP2 interpolated the bands from 425 irreducible k-points. The sums over the Fermi surface are at 300 K, without spin–orbit coupling. The plasma frequency is Drude's, unscreened. All electrons are taken to have one mean free path λ, which isn't calculated. Correlations that make electrons heavier are left out."], "structure": {"cell": {"a": 3.182, "c": 11.514}, "sites": [["Ta", "2g", 0, 0, 0.375], ["Ta", "2h", "1/3", "2/3", 0.173], ["Ge", "1a", 0, 0, 0], ["C", "2i", "2/3", "1/3", 0.2732], ["N", "1d", "1/3", "2/3", 0.5]], "relaxed_in": "r²SCAN", "starting_structure": "a calculated one from the Open Quantum Materials Database"}, "values": {"plasma_frequency_eV": 5.2, "rms_fermi_velocity_1e5_m_per_s": 6.37, "resistivity_times_mean_free_path_1e-16_ohm_m2": 12.0, "lowest_plasma_frequency_eV": 3.8, "highest_plasma_frequency_eV": 5.77, "resistivity_times_mean_free_path_along_best_axis_1e-16_ohm_m2": 10.1, "resistivity_times_mean_free_path_along_worst_axis_1e-16_ohm_m2": 19.8}, "ground_state": {"method": "r²SCAN", "program": "dft", "energy_above_hull_meV_per_atom": 96, "magnetic_order": "none"}, "notes_on_the_results": {"notes": ["The plasma frequency is 5.77 eV in the ab plane and 3.80 along c, with a root mean square of 5.20. On their own k-mesh, these sums have 0.32 states per eV and atom at the Fermi level.", "The resistivity times λ is 10.1 × 10⁻¹⁶ Ω m² in the ab plane and 19.8 along c, with a harmonic mean of 12.0."]}, "run_times": {"this_property": ["r²SCAN single point with band energies, 2 runs (8 atoms, 576 k-points): 14 s (bands at 81 k-points) and 14 s (bands at 192 k-points) on 4 vCPUs (AMD EPYC).", "r²SCAN single point with band energies, 3 runs (8 atoms, 576 k-points): from 11 s (bands at 425 k-points) to 16 s (bands at 320 k-points) on 16 vCPUs (AMD EPYC), summing to 39 s.", "BoltzTraP2, band interpolation and Boltzmann transport, 3 runs (8 atoms, 4 bands): from 9 s (425 irreducible k-points) to 11 s (192 irreducible k-points) on 4 vCPUs (AMD EPYC), summing to 31 s.", "Together these used 14 vCPU-minutes."]}}